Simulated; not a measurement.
{"property": "segregation of a dopant, solute or vacancy to a planar fault", "host": "Ir", "host_structure": "fcc", "fault": "coherent twin boundary on (1 1 1)", "guest": "V on a site of Ir", "series": ["Guests on sites of Ir at the coherent twin boundary on (1 1 1) in fcc Ir"], "definition": "A segregation energy is that of the cell with the guest at a site, less that with it at the reference, 8.9 Å from the fault's middle. A negative one means that the fault binds the guest.", "method": "r²SCAN in our DFT code, with plane waves and PAW, in a fixed periodic cell of 192 sites, in which the faults lie 18 Å apart and the guest 9.4 Å from its images. The learned potential PET-MAD, which knows no charge, relaxed 15 starts, with the guest or its neighbours pushed off each site. r²SCAN relaxed every atom, from each ideal site, keeping each start's symmetry. The plane waves faded out smoothly about a cutoff of 570 eV, with Gaussian smearing of 0.2 eV, and energies are taken to zero width. It was relaxed on 4×4×1 k-points, and its energy is on 7×7×2. Our DFT code's search for lower electronic states ran on each final structure, on the coarser mesh, and included magnetic ones. PBEsol and RPBE repeated the main sites as single points on r²SCAN's structures, at 360 and 360 eV. The structures were scaled by 0.996 for PBEsol and 1.011 for RPBE, which brings the pure host to that functional's own volume. There is no spin–orbit coupling, and no vibration or temperature. Neighbours are listed out to 3.32 Å, or to 1.22 times the nearest one's distance if that is more.", "known_errors": "No segregation energy has been checked directly. The changes that they imply in an intrinsic fault's energy missed their check against four measured alloys of Cu and Ag, with 5 to 10% of solute: all fell, as measured, but the median error was 75% (8 mJ/m²), and the three of Cu fell too far. Wider or longer cells, or denser k-meshes, moved the energies of ten substitutional solutes in nonmagnetic elemental metals by 0.005 eV (5%) on average, and at most by 0.02. Larger cells weren't tried in compounds. A search with three times the starts and no symmetry changed one of 13 cases drawn at random, none of them an interstitial, by over 0.01 eV. That was Ni in TiN, by 0.06, which can leave its site in several directions. A metal's expansion is an estimate, corrected by the finer mesh's stress and a guessed stiffness, and can differ by 0.05 Å from its relaxed structure's.", "doubts": ["Some of these results are doubtful; see the notes after them."], "segregation_energy_on_the_site_nearest_the_fault's_middle_eV": {"r2SCAN": -0.122, "PBEsol": -0.128, "RPBE": -0.114}, "agreement": "The methods agree on the sign. They span 0.014, or 12% of their mean size.", "lowest_site_near_the_fault": {"height_ang": -2.23, "segregation_energy_eV": {"r2SCAN": -0.14, "PBEsol": -0.124, "RPBE": -0.117}}, "sites": [{"height_ang": 0.0, "segregation_energy_eV": {"r2SCAN": -0.122, "PBEsol": -0.128, "RPBE": -0.114}, "r2SCAN": {"without_the_guest": {"stacking": "hexagonal", "neighbours_ang": "6 Ir at 2.719, 6 Ir at 2.727", "bader_charge_e": -0.02}, "neighbours_ang": "6 Ir at 2.676, 6 Ir at 2.698", "move_off_the_site_ang": 0.0, "bader_charge_e": 1.38, "segregation_on_the_coarser_mesh_eV": -0.14}}, {"height_ang": -2.23, "segregation_energy_eV": {"r2SCAN": -0.14, "PBEsol": -0.124, "RPBE": -0.117}, "r2SCAN": {"without_the_guest": {"stacking": "cubic", "neighbours_ang": "3 Ir at 2.710, 6 Ir at 2.719, 3 Ir at 2.727", "bader_charge_e": 0.01}, "neighbours_ang": "9 Ir at 2.677, 3 Ir at 2.707", "move_off_the_site_ang": 0.03, "bader_charge_e": 1.4, "segregation_on_the_coarser_mesh_eV": -0.125}}, {"height_ang": -4.44, "segregation_energy_eV": {"r2SCAN": -0.003}, "r2SCAN": {"without_the_guest": {"stacking": "cubic", "neighbours_ang": "3 Ir at 2.710, 9 Ir at 2.720", "bader_charge_e": 0.0}, "neighbours_ang": "3 Ir at 2.673, 6 Ir at 2.682, 3 Ir at 2.691", "move_off_the_site_ang": 0.0, "bader_charge_e": 1.39, "segregation_on_the_coarser_mesh_eV": -0.005}}, {"height_ang": -6.66, "segregation_energy_eV": {"r2SCAN": 0.033}, "r2SCAN": {"without_the_guest": {"stacking": "cubic", "neighbours_ang": "12 Ir at 2.720", "bader_charge_e": 0.0}, "neighbours_ang": "9 Ir at 2.682, 3 Ir at 2.695", "move_off_the_site_ang": 0.01, "bader_charge_e": 1.39, "segregation_on_the_coarser_mesh_eV": 0.043}}, {"height_ang": -8.88, "role": "the reference", "stands_at_eV": 0.0, "r2SCAN": {"without_the_guest": {"stacking": "cubic", "neighbours_ang": "12 Ir at 2.719", "bader_charge_e": 0.0}, "neighbours_ang": "6 Ir at 2.682, 6 Ir at 2.687", "move_off_the_site_ang": 0.0, "bader_charge_e": 1.39}}], "change_in_the_fault's_energy_for_each_percent_of_those_sites_mJ_per_m2": {"about": "It's an estimate for dilute guests spread at random, with no segregation. One part sums the energies on the 5 atomic planes of Ir nearest the fault, and is uncertain by about 4.1, from the reference alone. The other is from the fault's own stress, as each per cent changes the lattice by −0.034%, taken as alike along all axes.", "r2SCAN": -9.9, "its_parts": {"from_the_sites": -10.2, "from_the_lattice": 0.3}}, "relaxation_volume_at_the_reference_from_the_cell's_pressure_r2SCAN_ang3": -1.4, "clean_fault_r2SCAN": {"energy_mJ_per_m2": 203, "expansion_along_the_normal_ang": 0.0, "volume_for_each_site_ang3": 14.22}, "perfect_crystal_r2SCAN": {"space_group": "Fm-3m (225)", "unstrained_cell_to_which_the_indices_refer": {"a_ang": 3.845, "b_ang": 3.845, "c_ang": 3.845, "alpha": 90.0, "beta": 90.0, "gamma": 90.0}, "bulk_modulus_at_fixed_shape_and_sites_GPa": 377}, "structures_r2SCAN": {"about": "The atoms are those nearest the guest, in Å from it, with z along the fault's normal.", "cell_ang": [[8.157, -4.709, 0.0], [0.0, 9.419, 0.0], [0.0, 0.0, 35.528]], "at_a_height_of_0.0_ang": ["V 0.000 0.000 0.000", "Ir -1.339 0.773 -2.185", "Ir -1.339 0.773 2.185", "Ir 0.000 -1.546 -2.185", "Ir 0.000 -1.546 2.185", "Ir 1.339 0.773 -2.185", "Ir 1.339 0.773 2.185", "Ir 1.346 2.338 0.000", "Ir 2.698 -0.003 0.000", "Ir -1.351 -2.335 0.000", "Ir 1.351 -2.335 0.000", "Ir -2.698 -0.003 0.000", "Ir -1.346 2.338 0.000", "Ir -2.716 -1.568 -2.223", "Ir -2.716 -1.568 2.223", "Ir 2.716 -1.568 -2.223", "Ir 2.716 -1.568 2.223", "Ir 0.000 3.137 -2.223", "Ir 0.000 3.137 2.223", "Ir -1.356 -0.783 -4.425", "Ir -1.356 -0.783 4.425", "Ir 0.000 1.566 -4.425", "Ir 0.000 1.566 4.425", "Ir 1.356 -0.783 -4.425", "Ir 1.356 -0.783 4.425", "Ir 4.073 0.787 -2.224", "Ir 4.073 0.787 2.224", "Ir -2.718 3.134 -2.224", "Ir -2.718 3.134 2.224", "Ir -1.355 -3.921 -2.224"], "at_the_reference": ["V 0.000 0.000 0.000", "Ir 1.341 2.323 0.000", "Ir 2.682 0.000 0.000", "Ir -1.341 -2.323 0.000", "Ir 1.341 -2.323 0.000", "Ir -2.682 0.000 0.000", "Ir -1.341 2.323 0.000", "Ir 1.344 0.776 -2.193", "Ir -1.344 -0.776 2.193", "Ir 1.344 -0.776 2.193", "Ir 0.000 -1.551 -2.193", "Ir 0.000 1.551 2.193", "Ir -1.344 0.776 -2.193", "Ir 2.718 1.569 2.214", "Ir -2.718 -1.569 -2.214", "Ir 0.000 -3.138 2.214", "Ir 2.718 -1.569 -2.214", "Ir -2.718 1.569 2.214", "Ir 0.000 3.138 -2.214", "Ir 1.357 0.783 4.436", "Ir -1.357 -0.783 -4.436", "Ir 0.000 -1.566 4.436", "Ir 1.357 -0.783 -4.436", "Ir -1.357 0.783 4.436", "Ir 0.000 1.566 -4.436", "Ir -4.076 -0.788 2.215", "Ir 2.720 3.137 -2.215", "Ir -2.720 -3.137 2.215", "Ir 4.076 0.788 -2.215", "Ir -1.356 -3.924 -2.215"]}, "notes_on_the_results": {"doubts": ["r²SCAN in VASP gave no result, as its run crashed, or ran out of time or memory.", "The two farthest sites differ by 0.033 eV, or 24% of the largest energy near the fault, so the reference is that uncertain."]}, "run_times": ["r²SCAN relaxation of the perfect crystal, in our DFT code (1 atoms): 14 s on 8 vCPUs (AMD EPYC).", "r²SCAN relaxation of a fault, with single points of it and of the perfect crystal, in our DFT code, in which at least one calculation stopped for want of memory (16 atoms): 831 s on 16 vCPUs (AMD EPYC).", "a search of a guest's sites and forms on the learned potential PET-MAD (192 atoms): 104 s on 16 vCPUs (AMD EPYC).", "r²SCAN runs of the wide cell without a guest, in our DFT code (192 atoms): 176 s on 16 vCPUs (Intel Xeon).", "r²SCAN runs of the wide cell without a guest, in our DFT code (192 atoms): 569 s on 32 vCPUs (AMD EPYC).", "r²SCAN relaxation and single point of a guest at one site, in our DFT code, 6 runs (192 atoms): 2,593 to 11,007 s each on 32 vCPUs (AMD EPYC, Intel Xeon).", "PBEsol search for the perfect crystal's volume, in our DFT code (1 atoms): 5 s on 8 vCPUs (AMD EPYC).", "PBEsol single points on r²SCAN's structures, in our DFT code, 3 runs (192 atoms): 1,006 to 1,752 s each on 16 vCPUs (AMD EPYC, Intel Xeon).", "RPBE search for the perfect crystal's volume, in our DFT code (1 atoms): 4 s on 8 vCPUs (AMD EPYC).", "RPBE single points on r²SCAN's structures, in our DFT code, 3 runs (192 atoms): 800 to 1,773 s each on 16 vCPUs (AMD EPYC)."]}